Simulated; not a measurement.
{"formula": "C9H4MnN2O4", "space_group": "P2_1/c", "property": "magnetic ground state among collinear orders", "method": {"name": "r²SCAN+rVV10", "program": "dft", "known_error": "On insulators without a U in our tests, it told rightly whether a magnet has a net moment or is an antiferromagnet in 124 of 135, missed measured ordered moments by 0.4 μB on average, and gave an order to 9 of 22 that really have none. Its competing phases and elements may have used any of our builds. Put on one zero, their energies agreed within 0.13 meV per atom in nine of ten, but about one magnetic run in fifty ended in another state."}, "notes": ["The moments are spins alone, and a site's is that within a sphere whose radius is about 0.4 of its atom's shortest bond.", "Without a U, the gap in r²SCAN+rVV10 of a compound with moments on an open d shell can be several times too narrow."], "caution": "Some of these results are doubtful; see the notes after them.", "values": {"magnetic_order": "antiferromagnetic", "kind_of_order_is_decided_in_this_method": true, "net_moment_μB_per_formula_unit": 0.0, "site_moments_μB": {"Mn": [4.06, -4.06]}, "list_of_orders": [{"order": "the ground state's order (spins opposed in all of the Mn–Mn pairs at 3.68 Å, all at 6.73 Å and all at 7.69 Å)", "energy_meV_per_magnetic_atom": -10.6}, {"order": "spins opposed in all of the Mn–Mn pairs at 3.68 Å, none at 6.73 Å and all at 7.69 Å", "energy_meV_per_magnetic_atom": -10.5}, {"order": "spins opposed in all of the Mn–Mn pairs at 3.68 Å, all at 6.73 Å and none at 7.69 Å", "energy_meV_per_magnetic_atom": -10.3}, {"order": "spins opposed in all of the Mn–Mn pairs at 3.68 Å, none at 6.73 Å and none at 7.69 Å", "energy_meV_per_magnetic_atom": -10.3}, {"order": "parallel spins", "energy_meV_per_magnetic_atom": 0}]}, "structure": {"cell": {"a": 10.19, "b": 5.897, "c": 15.686, "beta": 122.75}, "sites": [["Mn", "4e", 0.0777, 0.2149, 0.3335], ["C", "4e", 0.142, 0.6034, 0.4787], ["C", "4e", 0.1853, 0.0726, 0.7017], ["C", "4e", 0.2506, 0.6381, 0.8086], ["C", "4e", 0.3463, 0.015, 0.7879], ["C", "4e", 0.3582, 0.0822, 0.0458], ["C", "4e", 0.3756, 0.689, 0.3431], ["C", "4e", 0.3882, 0.6183, 0.6026], ["C", "4e", 0.4649, 0.1696, 0.8135], ["C", "4e", 0.4765, 0.2386, 0.0735], ["O", "4e", 0.0763, 0.4165, 0.2212], ["O", "4e", 0.1386, 0.6347, 0.7162], ["O", "4e", 0.1607, 0.1098, 0.6168], ["O", "4e", 0.263, 0.4969, 0.8732], ["N", "4e", 0.2019, 0.0856, 0.9679], ["N", "4e", 0.2483, 0.7307, 0.5572], ["H", "4e", 0.0216, 0.6556, 0.4312], ["H", "4e", 0.2249, 0.6176, 0.0791], ["H", "4e", 0.4421, 0.1756, 0.2703], ["H", "4e", 0.4539, 0.1038, 0.5327]], "relaxed_in": "r²SCAN+rVV10", "starting_structure": "a measured one from the Crystallography Open Database"}, "ground_state": {"method": "r²SCAN+rVV10", "program": "dft", "energy_above_hull_meV_per_atom": 172}, "notes_on_the_results": {"notes": ["By their coarse meshes of k-points, the list's energies can be several meV off.", "Spins are opposed in all of the Mn–Mn pairs at 3.68 Å. The spins form alternating (010) layers, 2.9 Å apart.", "This is the lowest state found from 13 collinear starts. The list's distances and energies, per Mn, are from rougher runs with fewer k-points, on the structure relaxed from parallel spins. With the two compared states relaxed and with the full k-points, this state lies 11.0 meV per Mn below parallel spins. The list leaves out further states, from −5.2 up."]}}